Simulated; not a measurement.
{"formula": "BaSrHfS4", "space_group": "I4mm", "property": "dielectric response", "method": {"name": "r²SCAN perturbation theory for the field, and r²SCAN+rVV10 finite displacements for the vibrations, at 0 K", "program": "dft", "known_error": "In our tests against measurements, in r²SCAN, electronic permittivities over 5, in transition metals' compounds, were typically 16% too high (12 crystals)."}, "notes": ["In our tests on crystals that have gaps under 1.5 eV and no Pb or Bi, the electronic permittivity was up to 40% off.", "The indices and the reflectance, at normal incidence, hold well below the gap and above the vibrations, and the polarisability is by Clausius and Mossotti's relation. A single permittivity is a mean over directions, and the single index and the reflectance follow from the mean electronic permittivity. The principal indices are listed lowest first, and the birefringence is their spread.", "Tensors have x along a and y in the plane of a and b, and a Born tensor is that of the atom at its site's listed position, with a row for each direction of the field. An element's sites are numbered in the structure's order.", "The listed frequencies are harmonic, at Γ and transverse, with each degenerate set given once, and a negative one is imaginary. Stability away from Γ wasn't calculated.", "The values leave out spin–orbit coupling."], "caution": "Some of these results are doubtful; see the notes after them.", "structure": {"cell": {"a": 4.899, "c": 15.404}, "sites": [["Ba", "2a", 0, 0, 0], ["Sr", "2a", 0, 0, 0.2834], ["Hf", "2a", 0, 0, 0.6419], ["S", "2a", 0, 0, 0.475], ["S", "2a", 0, 0, 0.806], ["S", "4b", 0, 0.5, 0.1449]], "relaxed_in": "r²SCAN+rVV10", "starting_structure": "a calculated one from the Alexandria database"}, "values": {"static_permittivity": null, "electronic_permittivity": 6.18, "ionic_permittivity": null, "refractive_index": 2.49, "principal_refractive_indices": [2.407, 2.524, 2.524], "birefringence": 0.117, "reflectance_below_the_gap": 0.182, "electronic_polarisability_Å3_per_formula_unit": 27.9, "static_permittivity_tensor": null, "electronic_permittivity_tensor": [[6.37, 0, 0], [0, 6.37, 0], [0, 0, 5.8]], "born_charges_e": [{"site": "Ba", "mean": 2.69, "tensor": [[2.53, 0, 0], [0, 2.53, 0], [0, 0, 3.01]]}, {"site": "Sr", "mean": 2.64, "tensor": [[2.52, 0, 0], [0, 2.52, 0], [0, 0, 2.89]]}, {"site": "Hf", "mean": 6.65, "tensor": [[7.35, 0, 0], [0, 7.35, 0], [0, 0, 5.24]]}, {"site": "S1", "mean": -2.79, "tensor": [[-2.23, 0, 0], [0, -2.23, 0], [0, 0, -3.93]]}, {"site": "S2", "mean": -2.86, "tensor": [[-2.22, 0, 0], [0, -2.22, 0], [0, 0, -4.15]]}, {"site": "S3", "mean": -3.16, "tensor": [[-5.73, 0, 0], [0, -2.23, 0], [0, 0, -1.53]]}], "infrared_active_frequencies_cm-1": [-11, 63, 82, 114, 120, 130, 137, 154, 276, 337, 386], "permittivity_that_each_adds": null, "other_optical_frequencies_cm-1": [141], "highest_polar_longitudinal_frequency_cm-1": 443}, "ground_state": {"method": "r²SCAN+rVV10", "program": "dft", "energy_above_hull_meV_per_atom": 72, "magnetic_order": "none"}, "notes_on_the_results": {"notes": ["The least direct gap is only 1.25 eV in r²SCAN+rVV10, whose gaps are usually too narrow, so the electronic permittivity and the figures that grow with it may be too large. In our tests r²SCAN's ε∞ was 7% above measurement in GaAs, but 29% in Cu₂O, whose band edge has d states.", "The static permittivity is too unsure to count as a result. A polar vibration, at 11i cm⁻¹, is too near zero to tell whether the crystal would distort, since for such a vibration a real frequency under 20 cm⁻¹ can't be told from an imaginary one. From the electrons and the real vibrations alone, the static permittivity would be 28.8 in the plane of a and b and 16.9 along c, with a mean of 24.8. That leaves out a polar vibration that came out imaginary or at zero, so a real crystal's value may be far higher for a field along that vibration's dipole.", "The lowest optical vibration's kinetic energy is 55% Sr and 42% S, and the highest one's 95% S.", "By site, the lowest vibration's kinetic energy is 55% Sr and 33% S2.", "The remaining notes are on the crystal's structure and ground state.", "At its size, the gap in r²SCAN+rVV10 is typically 20 to 40% too narrow, by our tests, and can be under half the real one."]}, "run_times": {"this_property": ["r²SCAN+rVV10 finite-difference Γ-point phonons with their ground state, 2 runs (7 atoms): 71 s (147 k-points) and 3.2 min (512 k-points) on 16 vCPUs (Intel Xeon).", "r²SCAN DFPT permittivity and Born charges with their ground state (7 atoms, 147 k-points, further k-points of its own for the field's response): 24 s on 16 vCPUs (AMD EPYC).", "Together these used 77 vCPU-minutes."]}}